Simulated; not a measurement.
{"series": "infrared bands: dissociative adsorption, as the reaction changes (crystal: Si; face: (001)-2×1; cover of the other sites: none; at the two atoms of one dimer (bare Si and bare C))", "what_changes": "the reaction", "about": "These values are gathered from the members' own records, and the series may have further members that aren't given here. A pair of members is compared in the methods that have both. The methods disagree on it if two put it in opposite orders, each by more than any stated margin, and it's otherwise too close to tell if one is within that margin. Signs are counted likewise. A percentage is null where the mean size is within the margin. Agreement between methods doesn't show that they're right.", "quantities": [{"quantity": "the harmonic wavenumber of the mean C–H stretch of CH on three A, after the step, in cm⁻¹", "methods_and_checks": ["Plane-wave PAW DFT on slabs in VASP 6.6.1, with each method's force constants at its own minimum, for the atoms around the named group alone. In the quantity's name, M stands for an added group's central atom, A for one of the face's own atoms other than C, N, O or a chalcogen, and Hal for a halogen. A mean is over r²SCAN+rVV10's modes of that motion, by our code's assignment, whatever their phase or intensity, so neither it nor a highest mode need be where a member's band peaks. The other methods' modes are matched to those. Anharmonicity, which these values lack, lowers a stretch of H by about 4%, or more if it's hydrogen-bonded. Against 31 measured bands of groups on semiconductors, r²SCAN+rVV10's wavenumbers (with anharmonicity for stretches of H, and otherwise harmonic) are a median 0.6% off, or 12 cm⁻¹, with 12 too high. 30 are within 6%, and the worst is 7% off. Of 23 differences of 20 cm⁻¹ or more between like bands, 23 have the right sign, and their median error is 30%. That passed our marks, which were a median of 2.5%, nine in ten within 6%, four signs in five, and differences to 50%."], "members": [{"member": "AsH₃(g) → AsH₂* + H*", "note": "Here it's the mean C–H stretch of CH on three Si.", "r²SCAN+rVV10": 3005.0, "rev-vdW-DF2": 2923.0, "PBEsol": 2953.0}, {"member": "PH₃(g) → PH₂* + H*", "note": "Here it's the mean C–H stretch of CH on three Si.", "r²SCAN+rVV10": 3007.0, "rev-vdW-DF2": 2918.0, "PBEsol": 2948.0}], "agreement": {"margin": 10.0, "all methods": {"on_each_member's_sign": {"agree": 2, "disagree": 0}, "on_each_pair's_order": {"agree": 0, "disagree": 0, "too_close_to_tell": 1}}, "rev-vdW-DF2 against r²SCAN+rVV10": {"on_each_member's_sign": {"agree": 2, "disagree": 0}, "on_each_pair's_order": {"agree": 0, "disagree": 0, "too_close_to_tell": 1}, "mean_difference": -85.5, "mean_absolute_difference_as_percent_of_the_mean_size": 2.8, "mean_absolute_difference_in_changes_between_members_as_percent_of_their_mean_size": null}, "PBEsol against r²SCAN+rVV10": {"on_each_member's_sign": {"agree": 2, "disagree": 0}, "on_each_pair's_order": {"agree": 0, "disagree": 0, "too_close_to_tell": 1}, "mean_difference": -55.5, "mean_absolute_difference_as_percent_of_the_mean_size": 1.8, "mean_absolute_difference_in_changes_between_members_as_percent_of_their_mean_size": null}}}, {"quantity": "the harmonic wavenumber of the mean M–H stretch of MH₂, after the step, in cm⁻¹", "methods_and_checks": ["Plane-wave PAW DFT on slabs in VASP 6.6.1, with each method's force constants at its own minimum, for the atoms around the named group alone. In the quantity's name, M stands for an added group's central atom, A for one of the face's own atoms other than C, N, O or a chalcogen, and Hal for a halogen. A mean is over r²SCAN+rVV10's modes of that motion, by our code's assignment, whatever their phase or intensity, so neither it nor a highest mode need be where a member's band peaks. The other methods' modes are matched to those. Anharmonicity, which these values lack, lowers a stretch of H by about 4%, or more if it's hydrogen-bonded. Against 31 measured bands of groups on semiconductors, r²SCAN+rVV10's wavenumbers (with anharmonicity for stretches of H, and otherwise harmonic) are a median 0.6% off, or 12 cm⁻¹, with 12 too high. 30 are within 6%, and the worst is 7% off. Of 23 differences of 20 cm⁻¹ or more between like bands, 23 have the right sign, and their median error is 30%. That passed our marks, which were a median of 2.5%, nine in ten within 6%, four signs in five, and differences to 50%."], "members": [{"member": "AsH₃(g) → AsH₂* + H*", "note": "Here it's the mean As–H stretch of AsH₂ on Si.", "r²SCAN+rVV10": 2149.0, "rev-vdW-DF2": 2057.0, "PBEsol": 2073.0}, {"member": "BH₃(g) → BH₂* + H*", "note": "Here it's the mean B–H stretch of BH₂ on C and Si.", "r²SCAN+rVV10": 2568.0, "rev-vdW-DF2": 2508.0}, {"member": "PH₃(g) → PH₂* + H*", "note": "Here it's the mean P–H stretch of PH₂ on Si.", "r²SCAN+rVV10": 2360.0, "rev-vdW-DF2": 2266.0, "PBEsol": 2283.0}, {"member": "Si₂H₆(g) → Si₂H₅* + H*", "note": "Here it's the mean Si–H stretch of SiH₂ on C and Si.", "r²SCAN+rVV10": 2179.0, "rev-vdW-DF2": 2108.0, "PBEsol": 2110.0}], "agreement": {"margin": 10.0, "all methods": {"on_each_member's_sign": {"agree": 4, "disagree": 0}, "on_each_pair's_order": {"agree": 6, "disagree": 0}}, "rev-vdW-DF2 against r²SCAN+rVV10": {"on_each_member's_sign": {"agree": 4, "disagree": 0}, "on_each_pair's_order": {"agree": 6, "disagree": 0}, "mean_difference": -79.2, "mean_absolute_difference_as_percent_of_the_mean_size": 3.4, "mean_absolute_difference_in_changes_between_members_as_percent_of_their_mean_size": 8.6}, "PBEsol against r²SCAN+rVV10": {"on_each_member's_sign": {"agree": 3, "disagree": 0}, "on_each_pair's_order": {"agree": 3, "disagree": 0}, "mean_difference": -74.0, "mean_absolute_difference_as_percent_of_the_mean_size": 3.3, "mean_absolute_difference_in_changes_between_members_as_percent_of_their_mean_size": 3.8}}}, {"quantity": "the harmonic wavenumber of the mean A–H stretch of AH, after the step, in cm⁻¹", "methods_and_checks": ["Plane-wave PAW DFT on slabs in VASP 6.6.1, with each method's force constants at its own minimum, for the atoms around the named group alone. In the quantity's name, M stands for an added group's central atom, A for one of the face's own atoms other than C, N, O or a chalcogen, and Hal for a halogen. A mean is over r²SCAN+rVV10's modes of that motion, by our code's assignment, whatever their phase or intensity, so neither it nor a highest mode need be where a member's band peaks. The other methods' modes are matched to those. Anharmonicity, which these values lack, lowers a stretch of H by about 4%, or more if it's hydrogen-bonded. Against 31 measured bands of groups on semiconductors, r²SCAN+rVV10's wavenumbers (with anharmonicity for stretches of H, and otherwise harmonic) are a median 0.6% off, or 12 cm⁻¹, with 12 too high. 30 are within 6%, and the worst is 7% off. Of 23 differences of 20 cm⁻¹ or more between like bands, 23 have the right sign, and their median error is 30%. That passed our marks, which were a median of 2.5%, nine in ten within 6%, four signs in five, and differences to 50%."], "members": [{"member": "BH₃(g) → BH₂* + H*", "note": "Here it's the mean Si–H stretch of SiH on B, C and two Si.", "r²SCAN+rVV10": 2098.0, "rev-vdW-DF2": 2020.0}, {"member": "SiH₂Cl₂(g) → SiHCl₂* + H*", "note": "Here it's the mean Si–H stretch of SiH on C and two Si.", "r²SCAN+rVV10": 2168.0, "rev-vdW-DF2": 2090.0, "PBEsol": 2098.0}, {"member": "SiH₄(g) → SiH₃* + H*", "note": "Here it's the mean Si–H stretch of SiH on C and two Si.", "r²SCAN+rVV10": 2149.0, "rev-vdW-DF2": 2071.0, "PBEsol": 2075.0}, {"member": "Si₂H₆(g) → Si₂H₅* + H*", "note": "Here it's the mean Si–H stretch of SiH on C and two Si.", "r²SCAN+rVV10": 2157.0, "rev-vdW-DF2": 2077.0, "PBEsol": 2076.0}], "agreement": {"margin": 10.0, "all methods": {"on_each_member's_sign": {"agree": 4, "disagree": 0}, "on_each_pair's_order": {"agree": 5, "disagree": 0, "too_close_to_tell": 1}}, "rev-vdW-DF2 against r²SCAN+rVV10": {"on_each_member's_sign": {"agree": 4, "disagree": 0}, "on_each_pair's_order": {"agree": 5, "disagree": 0, "too_close_to_tell": 1}, "mean_difference": -78.5, "mean_absolute_difference_as_percent_of_the_mean_size": 3.7, "mean_absolute_difference_in_changes_between_members_as_percent_of_their_mean_size": 2.8}, "PBEsol against r²SCAN+rVV10": {"on_each_member's_sign": {"agree": 3, "disagree": 0}, "on_each_pair's_order": {"agree": 2, "disagree": 0, "too_close_to_tell": 1}, "mean_difference": -75.0, "mean_absolute_difference_as_percent_of_the_mean_size": 3.5, "mean_absolute_difference_in_changes_between_members_as_percent_of_their_mean_size": 57.9}}}, {"quantity": "the harmonic wavenumber of the mean scissor of MH₂, after the step, in cm⁻¹", "methods_and_checks": ["Plane-wave PAW DFT on slabs in VASP 6.6.1, with each method's force constants at its own minimum, for the atoms around the named group alone. In the quantity's name, M stands for an added group's central atom, A for one of the face's own atoms other than C, N, O or a chalcogen, and Hal for a halogen. A mean is over r²SCAN+rVV10's modes of that motion, by our code's assignment, whatever their phase or intensity, so neither it nor a highest mode need be where a member's band peaks. The other methods' modes are matched to those. Anharmonicity, which these values lack, lowers a stretch of H by about 4%, or more if it's hydrogen-bonded. Against 31 measured bands of groups on semiconductors, r²SCAN+rVV10's wavenumbers (with anharmonicity for stretches of H, and otherwise harmonic) are a median 0.6% off, or 12 cm⁻¹, with 12 too high. 30 are within 6%, and the worst is 7% off. Of 23 differences of 20 cm⁻¹ or more between like bands, 23 have the right sign, and their median error is 30%. That passed our marks, which were a median of 2.5%, nine in ten within 6%, four signs in five, and differences to 50%."], "members": [{"member": "BH₃(g) → BH₂* + H*", "note": "Here it's the mean scissor of BH₂ on C and Si.", "r²SCAN+rVV10": 1211.0, "rev-vdW-DF2": 1178.0}, {"member": "PH₃(g) → PH₂* + H*", "note": "Here it's the mean scissor of PH₂ on Si.", "r²SCAN+rVV10": 1073.0, "rev-vdW-DF2": 1043.0, "PBEsol": 1023.0}, {"member": "Si₂H₆(g) → Si₂H₅* + H*", "note": "Here it's the mean scissor of SiH₂ on C and Si.", "r²SCAN+rVV10": 909.0, "rev-vdW-DF2": 876.0, "PBEsol": 847.0}], "agreement": {"margin": 10.0, "all methods": {"on_each_member's_sign": {"agree": 3, "disagree": 0}, "on_each_pair's_order": {"agree": 3, "disagree": 0}}, "rev-vdW-DF2 against r²SCAN+rVV10": {"on_each_member's_sign": {"agree": 3, "disagree": 0}, "on_each_pair's_order": {"agree": 3, "disagree": 0}, "mean_difference": -32.0, "mean_absolute_difference_as_percent_of_the_mean_size": 3.0, "mean_absolute_difference_in_changes_between_members_as_percent_of_their_mean_size": 1.0}, "PBEsol against r²SCAN+rVV10": {"on_each_member's_sign": {"agree": 2, "disagree": 0}, "on_each_pair's_order": {"agree": 1, "disagree": 0}, "mean_difference": -56.0, "mean_absolute_difference_as_percent_of_the_mean_size": 5.7, "mean_absolute_difference_in_changes_between_members_as_percent_of_their_mean_size": 7.3}}}, {"quantity": "the harmonic wavenumber of the mean M–H stretch of MH₃, after the step, in cm⁻¹", "methods_and_checks": ["Plane-wave PAW DFT on slabs in VASP 6.6.1, with each method's force constants at its own minimum, for the atoms around the named group alone. In the quantity's name, M stands for an added group's central atom, A for one of the face's own atoms other than C, N, O or a chalcogen, and Hal for a halogen. A mean is over r²SCAN+rVV10's modes of that motion, by our code's assignment, whatever their phase or intensity, so neither it nor a highest mode need be where a member's band peaks. The other methods' modes are matched to those. Anharmonicity, which these values lack, lowers a stretch of H by about 4%, or more if it's hydrogen-bonded. Against 31 measured bands of groups on semiconductors, r²SCAN+rVV10's wavenumbers (with anharmonicity for stretches of H, and otherwise harmonic) are a median 0.6% off, or 12 cm⁻¹, with 12 too high. 30 are within 6%, and the worst is 7% off. Of 23 differences of 20 cm⁻¹ or more between like bands, 23 have the right sign, and their median error is 30%. That passed our marks, which were a median of 2.5%, nine in ten within 6%, four signs in five, and differences to 50%."], "members": [{"member": "SiH₄(g) → SiH₃* + H*", "note": "Here it's the mean Si–H stretch of SiH₃ on C.", "r²SCAN+rVV10": 2196.0, "rev-vdW-DF2": 2126.0, "PBEsol": 2129.0}, {"member": "Si₂H₆(g) → Si₂H₅* + H*", "note": "Here it's the mean Si–H stretch of SiH₃ on Si.", "r²SCAN+rVV10": 2161.0, "rev-vdW-DF2": 2090.0, "PBEsol": 2008.0}], "agreement": {"margin": 10.0, "all methods": {"on_each_member's_sign": {"agree": 2, "disagree": 0}, "on_each_pair's_order": {"agree": 1, "disagree": 0}}, "rev-vdW-DF2 against r²SCAN+rVV10": {"on_each_member's_sign": {"agree": 2, "disagree": 0}, "on_each_pair's_order": {"agree": 1, "disagree": 0}, "mean_difference": -70.5, "mean_absolute_difference_as_percent_of_the_mean_size": 3.2, "mean_absolute_difference_in_changes_between_members_as_percent_of_their_mean_size": 2.9}, "PBEsol against r²SCAN+rVV10": {"on_each_member's_sign": {"agree": 2, "disagree": 0}, "on_each_pair's_order": {"agree": 1, "disagree": 0}, "mean_difference": -110.0, "mean_absolute_difference_as_percent_of_the_mean_size": 5.0, "mean_absolute_difference_in_changes_between_members_as_percent_of_their_mean_size": 245.7}}}, {"quantity": "the harmonic wavenumber of the mean umbrella of MH₃, after the step, in cm⁻¹", "methods_and_checks": ["Plane-wave PAW DFT on slabs in VASP 6.6.1, with each method's force constants at its own minimum, for the atoms around the named group alone. In the quantity's name, M stands for an added group's central atom, A for one of the face's own atoms other than C, N, O or a chalcogen, and Hal for a halogen. A mean is over r²SCAN+rVV10's modes of that motion, by our code's assignment, whatever their phase or intensity, so neither it nor a highest mode need be where a member's band peaks. The other methods' modes are matched to those. Anharmonicity, which these values lack, lowers a stretch of H by about 4%, or more if it's hydrogen-bonded. Against 31 measured bands of groups on semiconductors, r²SCAN+rVV10's wavenumbers (with anharmonicity for stretches of H, and otherwise harmonic) are a median 0.6% off, or 12 cm⁻¹, with 12 too high. 30 are within 6%, and the worst is 7% off. Of 23 differences of 20 cm⁻¹ or more between like bands, 23 have the right sign, and their median error is 30%. That passed our marks, which were a median of 2.5%, nine in ten within 6%, four signs in five, and differences to 50%."], "members": [{"member": "SiH₄(g) → SiH₃* + H*", "note": "Here it's the mean umbrella of SiH₃ on C.", "r²SCAN+rVV10": 926.0, "rev-vdW-DF2": 893.0, "PBEsol": 867.0}, {"member": "Si₂H₆(g) → Si₂H₅* + H*", "note": "Here it's the mean umbrella of SiH₃ on Si.", "r²SCAN+rVV10": 835.0, "rev-vdW-DF2": 807.0, "PBEsol": 767.0}], "agreement": {"margin": 10.0, "all methods": {"on_each_member's_sign": {"agree": 2, "disagree": 0}, "on_each_pair's_order": {"agree": 1, "disagree": 0}}, "rev-vdW-DF2 against r²SCAN+rVV10": {"on_each_member's_sign": {"agree": 2, "disagree": 0}, "on_each_pair's_order": {"agree": 1, "disagree": 0}, "mean_difference": -30.5, "mean_absolute_difference_as_percent_of_the_mean_size": 3.5, "mean_absolute_difference_in_changes_between_members_as_percent_of_their_mean_size": 5.5}, "PBEsol against r²SCAN+rVV10": {"on_each_member's_sign": {"agree": 2, "disagree": 0}, "on_each_pair's_order": {"agree": 1, "disagree": 0}, "mean_difference": -63.5, "mean_absolute_difference_as_percent_of_the_mean_size": 7.2, "mean_absolute_difference_in_changes_between_members_as_percent_of_their_mean_size": 9.9}}}]}